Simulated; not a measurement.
{"formula": "ZnInGa4", "space_group": "C2/m", "property": "Bader charges", "method": {"name": "r²SCAN, with Bader's analysis of the density", "program": "our DFT code", "known_error": "In our tests on over 100 crystals, our DFT code's and VASP's mean charges of an element differed by 0.01 e in the median, and by about 0.3 e at most, in perchlorates, where our DFT code's match a calculation with all the electrons."}, "notes": ["Sites are numbered by element in the order of the structure's list, and are given only where an element's atoms differ by 0.05 e or more.", "A Bader charge is not an oxidation state: in a salt it's usually smaller, and in an alloy it also counts how the atoms share the space.", "Our own script averages the atoms' charges, and gives any maximum of the density on a bond between two like atoms of a non-metal or metalloid to those atoms.", "Electrons between the atoms, as in an electride, count as an atom's unless the density has a maximum there."], "caution": "The crystal's structure or ground state is in some doubt; see the notes after the results.", "values": {"mean_charges_e": {"Zn": 0.01, "In": 0.29, "Ga": -0.08}, "charges_of_unlike_sites_e": {"Ga1": -0.09, "Ga2": -0.01, "Ga3": -0.1}, "mean_basin_volumes_Å3": {"Zn": 16.2, "In": 23.5, "Ga": 19.1}}, "structure": {"cell": {"a": 16.115, "b": 5.927, "c": 6.269, "beta": 129.1}, "sites": [["Zn", "4i", 0.0606, 0, 0.76], ["In", "4i", 0.3378, 0, 1.015], ["Ga", "4g", 0, 0.279, 0], ["Ga", "4i", 0.1909, 0, 0.2886], ["Ga", "8j", 0.1385, 0.2469, 0.554]], "relaxed_in": "r²SCAN", "starting_structure": "a calculated one from the Alexandria database"}, "ground_state": {"method": "r²SCAN", "program": "our DFT code", "energy_above_hull_meV_per_atom": 95, "magnetic_order": "none"}, "notes_on_the_results": {"notes": ["The remaining notes are on the crystal's structure and ground state.", "The crystal's relaxation moved far from the starting structure."]}, "run_times": {"this_property": ["Our DFT code, r²SCAN single point with Bader charges (12 atoms, 392 k-points): 19 s on 16 vCPUs (AMD EPYC)."]}}